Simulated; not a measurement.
{"formula": "Rh2PtIn", "space_group": "I4/mmm", "property": "magnetic ground state among collinear orders", "method": {"name": "r²SCAN", "program": "dft", "known_error": "On metals with no moment on V to Ni or in an f shell in our tests, it told rightly whether a magnet has a net moment or is an antiferromagnet in 4 of 7, gave moments to 7 of 18 that have no magnetic order, and made weak magnets' moments several times too large. Its competing phases and elements may have used any of our builds. Put on one zero, their energies agreed within 0.13 meV per atom in nine of ten, but about one magnetic run in fifty ended in another state."}, "notes": ["The moments are spins alone, and a site's is that within a sphere whose radius is about 0.4 of its atom's shortest bond.", "The values with spin–orbit coupling rest on a further run, with no atom moved and the spins started along c. All the others leave it out.", "The polarisation is averaged over about 0.1 eV.", "The magnetic orders were compared without spin–orbit coupling, which is strong on Rh, and can change which is lowest."], "caution": "Some of these results are doubtful; see the notes after them.", "values": {"magnetic_order": "ferromagnetic", "kind_of_order_is_decided_in_this_method": true, "net_moment_μB_per_formula_unit": 0.85, "magnetisation_T": 0.16, "site_moments_μB": {"Rh": 0.32, "Pt": 0.25}, "spin_polarisation_at_fermi_level_percent": 26, "with_spin_orbit": {"sizes_of_spin_moments_μB": {"Rh": 0.2, "Pt": 0.16}, "net_spin_moment_μB_per_formula_unit": 0.53}, "without_it_on_the_same_k_points": {"sizes_of_spin_moments_μB": {"Rh": 0.33, "Pt": 0.25}, "net_spin_moment_μB_per_formula_unit": 0.86}, "list_of_orders": [{"order": "parallel spins", "energy_meV_per_magnetic_atom": 0}, {"order": "no moments", "energy_meV_per_magnetic_atom": 5.4}]}, "structure": {"cell": {"a": 4.039, "c": 7.6}, "sites": [["Rh", "4d", 0, 0.5, 0.25], ["Pt", "2a", 0, 0, 0], ["In", "2b", 0, 0, 0.5]], "relaxed_in": "r²SCAN", "starting_structure": "a calculated one from the Alexandria database"}, "ground_state": {"method": "r²SCAN", "program": "dft", "energy_above_hull_meV_per_atom": 71}, "notes_on_the_results": {"notes": ["By their coarse meshes of k-points, the list's energies can be several meV off.", "DFT often gives a metal weak moments that the real one lacks, so this one's may not be real.", "This is the lowest state found from ten collinear starts. The list's distances and energies, per Rh or Pt atom, are from rougher runs with fewer k-points, on the structure relaxed from parallel spins. With the two compared states relaxed and with the full k-points, the best other state lies 4.2 meV per Rh or Pt atom higher.", "Spin–orbit coupling takes the ground state's density of states at the Fermi level from 0.96 to 1.21 per eV per atom. So large a change may come from a sharp peak, and is then unreliable."]}}